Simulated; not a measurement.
{"formula": "Ba4AuIn2", "space_group": "I4/mmm", "property": "electric field gradients and quadrupole couplings", "method": {"name": "r²SCAN", "program": "dft", "known_error": "These runs use the DFT code's usual PAW data, as the ground state did."}, "notes": ["The gradients are for atoms at rest. Vzz is the tensor's principal value of largest size. A coupling is the size of eQVzz/h, for the isotope's tabulated quadrupole moment Q (Stone, IAEA, INDC(NDS)-0833, 2021).", "Spin–orbit coupling is left out, which can move the gradients at and beside Au and In. In our tests it moved some heavy elements' by next to nothing, and Bi's in Bi₂Se₃ by over half.", "The gradients are those of the magnetic state, whose order, uneven filling of the orbitals or slight distortion can give a site a gradient or an asymmetry that the structure's symmetry forbids. Where it makes a site's atoms differ, the largest is given. An NQR line leaves out the hyperfine field of that order, which would split it."], "caution": "Some of these results are doubtful; see the notes after them.", "values": {"sites": {"Ba": {"Vzz_1e21_V_per_m2": 2.74, "asymmetry": 0.35, "isotope": "137Ba", "quadrupole_coupling_size_MHz": 15.6, "highest_NQR_line_MHz": 7.98}, "Au": {"Vzz_1e21_V_per_m2": -5.74, "asymmetry": 0.0, "Vzz_axis": "along c", "isotope": "197Au", "quadrupole_coupling_size_MHz": 75.9, "highest_NQR_line_MHz": 38.0}, "In": {"Vzz_1e21_V_per_m2": -15.4, "asymmetry": 0.0, "isotope": "115In", "quadrupole_coupling_size_MHz": 287, "highest_NQR_line_MHz": 47.9}}}, "structure": {"cell": {"a": 5.702, "c": 17.366}, "sites": [["Ba", "8g", 0, 0.5, 0.1201], ["Au", "2a", 0, 0, 0], ["In", "4e", 0, 0, 0.2529]], "relaxed_in": "r²SCAN", "starting_structure": "a calculated one from the Alexandria database"}, "ground_state": {"method": "r²SCAN", "program": "dft", "energy_above_hull_meV_per_atom": 62, "magnetic_order": "ferromagnetic", "kind_of_order_is_decided_in_this_method": false}, "notes_on_the_results": {"notes": ["By Löwdin's projections in the DFT code, Au's d orbitals hold 9.74 electrons, and dxy + dx²−y² − (dxz + dyz)/2 − dz² is −0.01, with z along the axis of Vzz. These counts move charge from anions to cations, so they compare only between sites with like neighbours, and to about 0.03 electron. A positive imbalance makes Vzz more positive, but uneven p orbitals, which aren't counted, often outweigh it.", "The gradient at Au is less sure than the known error says. Those of linear gold(I) were 11 to 38% too small, and those of square-planar gold(III) up to 1.9 mm/s off, most of all where the measured one is near zero.", "At Ba and In, a coarser mesh of k-points may change the gradient by up to a quarter, or by 0.04 × 10²¹ V/m² where it is small.", "The remaining notes are on the crystal's structure and ground state.", "The magnetic order is undecided, since a rougher run with opposed spins, which are slight within the atomic spheres, ended near or below parallel spins and wasn't followed up. DFT often gives a metal weak moments that the real one lacks, so this one's may not be real."]}, "run_times": {"this_property": ["r²SCAN single point with electric field gradients (7 atoms, 1,600 k-points, spin-polarised): 75 s on 16 vCPUs (Intel Xeon).", "r²SCAN single point with electric field gradients on a coarser k-mesh as a check (7 atoms, 800 k-points, spin-polarised): 87 s on 4 vCPUs (Intel Xeon).", "r²SCAN single point (7 atoms, 288 k-points, spin-polarised): 69 s on 4 vCPUs (Intel Xeon).", "Together these used 30 vCPU-minutes."]}}